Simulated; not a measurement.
{"formula": "YInWO6", "space_group": "P4_2nm", "property": "infrared spectrum", "method": {"name": "r²SCAN, from the harmonic vibrations at Γ and the Born charges", "program": "dft", "known_error": "In our tests of r²SCAN on 200 measured infrared and Raman lines of 41 crystals, half of the frequencies were within 1.6% and nine in ten within 7%, soft ones worst, but no intensity was compared with a measurement."}, "notes": ["By symmetry, the optical modes are 3B1 + 9B2, seen in Raman spectra alone; 8A1 + 14E, seen in both Raman and infrared spectra; and 3A2, seen in neither.", "Only a few kinds of bond are examined in naming a mode's motion, so it may also stretch others.", "The lines are at their harmonic, transverse frequencies. Stability away from Γ wasn't calculated. Intensities are areas, averaged over directions and for a mole of the formula as it's written. A relative one has the largest as 100, and is null where symmetry forbids the line. Brackets give the direction of the field that is absorbed. Only the main shares of the kinetic energy are given.", "The values leave out spin–orbit coupling.", "The remaining notes are on the crystal's structure and ground state.", "The gap in r²SCAN is typically 20 to 30% too narrow, by our tests."], "values": {"infrared_active_lines": 22, "strongest_line_cm-1": 329, "its_intensity_km_per_mol": 3031, "total_intensity_km_per_mol": 12119, "highest_polar_longitudinal_frequency_cm-1": 834, "lines": [{"frequency_cm-1": 69, "symmetry": "E (⊥ c)", "relative_intensity": 0, "raman_active": true, "kinetic_energy": "W 55%, Y 26%"}, {"frequency_cm-1": 80, "symmetry": "E (⊥ c)", "relative_intensity": 0, "raman_active": true, "kinetic_energy": "In 46%, Y 42%"}, {"frequency_cm-1": 107, "symmetry": "B1", "relative_intensity": null, "raman_active": true, "kinetic_energy": "O 100%", "motion": "turns WO₆ groups"}, {"frequency_cm-1": 115, "symmetry": "B2", "relative_intensity": null, "raman_active": true, "kinetic_energy": "W 34%, In 33%, Y 27%"}, {"frequency_cm-1": 139, "symmetry": "E (⊥ c)", "relative_intensity": 34, "raman_active": true, "kinetic_energy": "O 52%, Y 22%, In 17%"}, {"frequency_cm-1": 157, "symmetry": "A2", "relative_intensity": null, "raman_active": false, "kinetic_energy": "O 100%", "motion": "turns WO₆ groups"}, {"frequency_cm-1": 171, "symmetry": "E (⊥ c)", "relative_intensity": 1, "raman_active": true, "kinetic_energy": "In 63%, Y 22%"}, {"frequency_cm-1": 201, "symmetry": "B2", "relative_intensity": null, "raman_active": true, "kinetic_energy": "W 50%, In 31%", "motion": "shifts WO₆ groups"}, {"frequency_cm-1": 215, "symmetry": "A2", "relative_intensity": null, "raman_active": false, "kinetic_energy": "O 100%", "motion": "bends WO₆ groups"}, {"frequency_cm-1": 223, "symmetry": "E (⊥ c)", "relative_intensity": 2, "raman_active": true, "kinetic_energy": "Y 38%, O 25%, W 21%"}, {"frequency_cm-1": 229, "symmetry": "A1 (∥ c)", "relative_intensity": 0, "raman_active": true, "kinetic_energy": "In 67%, Y 26%"}, {"frequency_cm-1": 246, "symmetry": "E (⊥ c)", "relative_intensity": 40, "raman_active": true, "kinetic_energy": "O 61%, W 27%"}, {"frequency_cm-1": 246, "symmetry": "A1 (∥ c)", "relative_intensity": 17, "raman_active": true, "kinetic_energy": "Y 56%, W 27%"}, {"frequency_cm-1": 250, "symmetry": "B2", "relative_intensity": null, "raman_active": true, "kinetic_energy": "Y 59%, In 30%"}, {"frequency_cm-1": 259, "symmetry": "E (⊥ c)", "relative_intensity": 39, "raman_active": true, "kinetic_energy": "O 81%"}, {"frequency_cm-1": 277, "symmetry": "B1", "relative_intensity": null, "raman_active": true, "kinetic_energy": "O 100%", "motion": "bends WO₆ groups"}, {"frequency_cm-1": 288, "symmetry": "E (⊥ c)", "relative_intensity": 0, "raman_active": true, "kinetic_energy": "O 56%, W 25%", "motion": "bends WO₆ groups"}, {"frequency_cm-1": 329, "symmetry": "A1 (∥ c)", "relative_intensity": 100, "raman_active": true, "kinetic_energy": "O 71%, W 29%", "motion": "bends WO₆ groups"}, {"frequency_cm-1": 362, "symmetry": "E (⊥ c)", "relative_intensity": 0, "raman_active": true, "kinetic_energy": "O 92%", "motion": "turns WO₆ groups"}, {"frequency_cm-1": 398, "symmetry": "E (⊥ c)", "relative_intensity": 13, "raman_active": true, "kinetic_energy": "O 96%", "motion": "bends WO₆ groups"}, {"frequency_cm-1": 401, "symmetry": "B1", "relative_intensity": null, "raman_active": true, "kinetic_energy": "O 100%", "motion": "bends WO₆ groups"}, {"frequency_cm-1": 409, "symmetry": "B2", "relative_intensity": null, "raman_active": true, "kinetic_energy": "O 93%", "motion": "bends WO₆ groups"}, {"frequency_cm-1": 414, "symmetry": "A2", "relative_intensity": null, "raman_active": false, "kinetic_energy": "O 100%", "motion": "bends WO₆ groups"}, {"frequency_cm-1": 447, "symmetry": "E (⊥ c)", "relative_intensity": 12, "raman_active": true, "kinetic_energy": "O 98%", "motion": "bends WO₆ groups"}, {"frequency_cm-1": 462, "symmetry": "A1 (∥ c)", "relative_intensity": 2, "raman_active": true, "kinetic_energy": "O 100%", "motion": "bends WO₆ groups"}, {"frequency_cm-1": 493, "symmetry": "E (⊥ c)", "relative_intensity": 62, "raman_active": true, "kinetic_energy": "O 97%", "motion": "stretches W–O antisymmetrically"}, {"frequency_cm-1": 508, "symmetry": "B2", "relative_intensity": null, "raman_active": true, "kinetic_energy": "O 93%", "motion": "bends WO₆ groups"}, {"frequency_cm-1": 517, "symmetry": "E (⊥ c)", "relative_intensity": 38, "raman_active": true, "kinetic_energy": "O 98%", "motion": "stretches W–O antisymmetrically"}, {"frequency_cm-1": 518, "symmetry": "A1 (∥ c)", "relative_intensity": 3, "raman_active": true, "kinetic_energy": "O 99%", "motion": "bends WO₆ groups"}, {"frequency_cm-1": 587, "symmetry": "B2", "relative_intensity": null, "raman_active": true, "kinetic_energy": "O 97%", "motion": "bends WO₆ groups"}, {"frequency_cm-1": 596, "symmetry": "A1 (∥ c)", "relative_intensity": 0, "raman_active": true, "kinetic_energy": "O 100%", "motion": "stretches W–O antisymmetrically"}, {"frequency_cm-1": 617, "symmetry": "B2", "relative_intensity": null, "raman_active": true, "kinetic_energy": "O 96%", "motion": "stretches W–O antisymmetrically"}, {"frequency_cm-1": 624, "symmetry": "E (⊥ c)", "relative_intensity": 22, "raman_active": true, "kinetic_energy": "O 97%", "motion": "stretches W–O antisymmetrically"}, {"frequency_cm-1": 656, "symmetry": "A1 (∥ c)", "relative_intensity": 13, "raman_active": true, "kinetic_energy": "O 99%", "motion": "bends WO₆ groups"}, {"frequency_cm-1": 733, "symmetry": "B2", "relative_intensity": null, "raman_active": true, "kinetic_energy": "O 91%", "motion": "stretches W–O antisymmetrically"}, {"frequency_cm-1": 834, "symmetry": "A1 (∥ c)", "relative_intensity": 0, "raman_active": true, "kinetic_energy": "O 100%", "motion": "stretches W–O symmetrically"}, {"frequency_cm-1": 844, "symmetry": "B2", "relative_intensity": null, "raman_active": true, "kinetic_energy": "O 99%", "motion": "stretches W–O symmetrically"}]}, "structure": {"cell": {"a": 4.895, "c": 9.72}, "sites": [["Y", "2a", 0, 0, 0], ["In", "2a", 0, 0, 0.3306], ["W", "2a", 0, 0, 0.6669], ["O", "4c", 0.1806, 0.1806, 0.514], ["O", "4c", 0.1905, 0.1905, 0.8077], ["O", "4c", 0.2213, 0.2213, 0.1706]], "relaxed_in": "r²SCAN", "starting_structure": "a calculated one from the Alexandria database"}, "ground_state": {"method": "r²SCAN", "program": "dft", "energy_above_hull_meV_per_atom": 68, "magnetic_order": "none"}, "notes_on_the_results": {"notes": ["The Born charges, as means over directions and each element's atoms, are 4.27 for Y, 3.90 for In, 7.88 for W and −2.68 for O. A line's dipole needn't follow from the mean Born charges, since their principal values run from −5.01 to −1.28 for O."]}, "run_times": {"this_property": ["r²SCAN DFPT Γ-point phonons, permittivity and Born charges with their ground state (18 atoms, 64 k-points, further k-points of its own for the field's response): 37 s on 16 vCPUs (AMD EPYC)."]}}